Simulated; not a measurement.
{"formula": "NaAgSe", "space_group": "Pnma", "property": "band gap", "method": {"name": "HSE06, without phonons or spin–orbit coupling, but for the values that name the coupling", "program": "dft", "known_error": "In our tests on 80 compounds of Cu or Ag, HSE06 missed the measured gap by 0.35 eV on average, and was usually too narrow."}, "structure": {"cell": {"a": 7.326, "b": 4.272, "c": 8.177}, "sites": [["Na", "4c", 0.0356, 0.25, 0.175], ["Ag", "4c", 0.1273, 0.25, 0.5559], ["Se", "4c", 0.2526, 0.25, 0.8722]], "relaxed_in": "r²SCAN", "starting_structure": "a calculated one from the Open Quantum Materials Database"}, "values": {"band_gap_eV": 0.81, "gap_type": "direct", "valence_top_at": "Γ", "conduction_bottom_at": "Γ", "least_direct_gap_eV": 0.81, "band_gap_with_spin_orbit_eV": 0.77}, "ground_state": {"method": "r²SCAN", "program": "dft", "energy_above_hull_meV_per_atom": 0, "band_gap_eV": 0.41, "magnetic_order": "none"}, "notes_on_the_results": {"notes": ["The gap with spin–orbit coupling is HSE06's, less the 0.04 eV that the coupling takes from the gap in r²SCAN on this structure."]}, "run_times": {"this_property": ["HSE06 single point with band energies (12 atoms, 72 k-points, bands at 2 k-points): 37 s on 16 vCPUs (Intel Xeon).", "HSE06 single point (12 atoms, 72 k-points): 42 s on 16 vCPUs (Intel Xeon).", "r²SCAN+SOC single point with band energies (12 atoms, 60 k-points, with a search for the band edges over many further k-points): 24 s on 16 vCPUs (Intel Xeon).", "Together these used 27 vCPU-minutes.", "Of these, the runs added for a study of the band edges with spin–orbit coupling (methods run: r²SCAN+SOC) used 6.4 vCPU-minutes.", "A calculation may also rest on runs that weren't added for it."]}}